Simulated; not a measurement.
{"material": "amorphous Si₀.₈Hf₀.₂O₂ on InGaAs₂", "family": "amorphous insulators on silicon, germanium and other cubic channels", "design": {"channel": "InGaAs2", "host": "Si", "guest": "Hf", "share": 0.2, "nitrogen": 0}, "what": "one cell of amorphous Si₀.₈Hf₀.₂O₂", "formula": "Hf7O70Si28", "method": "Quenched from the melt with the learned potential PET-MAD, which also gave the vibrations, and relaxed with its cell in r²SCAN (our DFT code). The gap with vibrations is from one snapshot, so its difference from the gap at rest is noisy. A gap is at Γ. It passes over one filled level for every 20 anions, and up to as many empty ones that are spread over fewer than ten atoms. The optical permittivity is from r²SCAN in VASP.", "check_against_measurements": {"summary": "This method failed its check, against internal photoemission from one group on 12 channels and photoemission from seven groups on silicon. Between channels, a change in the insulator's conduction edge over the channel's valence edge was 0.68 eV off (root mean square), where 0.5 was allowed and predicting no change gives 0.70. A change of insulator was 0.69 eV off for electrons, against 0.64, and 0.87 for holes, against 0.92. Without silica, both were about twice as far off as predicting no change. Against internal photoemission, the conduction edges of insulators other than silica lay 0.5 eV too low on silicon, on average, and 0.5 eV too high on germanium. Barriers for holes were 0.7 eV too high on average, and Al₂O₃'s and HfO₂'s on silicon 0.9 to 2.3 eV too high. Nine of the alloy channels weren't compared, SiGe among them. The channel's gap, which the barrier for electrons subtracts, is unchecked, as are the density, the permittivity and the bonds.", "properties": {}}, "caveats": ["By our own rule, a cell is partly crystallised if its cations' strongest Bragg peak is over half a perfect crystal's. Glassy ones have 0.15 to 0.4 of it, and some lie between.", "The hybrid's gaps of these glasses can miss those of real films by about 2 eV either way. Silica's is 9.9 eV against a measured 8.9 (Afanas'ev and Stesmans, 2000)."], "quench_ps": 13.8, "partly_crystallised": false, "density_g_cm3": 3.282, "optical_permittivity_zz": 2.362, "gap_ev": {"r2scan": 5.658, "hse06": 6.757, "dielectric_dependent_pbe0": 9.243, "dielectric_dependent_pbe0_with_vibrations": 8.845}, "cations": {"Hf": {"anions_around": 5.286, "median_bond_angstrom": 1.997}, "Si": {"anions_around": 4.0, "median_bond_angstrom": 1.62}}, "largest_force_left_ev_angstrom": 0.032, "structure_from_learned_potential": {"lattice_angstrom": [[11.654, 0.0, 0.0], [0.0, 11.654, 0.0], [0.0, 0.0, 11.654]], "sites_fractional": [["O", 0.8695, 0.2521, 0.3817], ["Hf", 0.784, 0.3652, 0.4662], ["Si", 0.6401, 0.9082, 0.2514], ["O", 0.2505, 0.3585, 0.2504], ["Si", 0.1571, 0.6239, 0.5197], ["Si", 0.9399, 0.1773, 0.2919], ["O", 0.1074, 0.9142, 0.2211], ["O", 0.5419, 0.827, 0.5555], ["O", 0.513, 0.0904, 0.0572], ["O", 0.3773, 0.1251, 0.2337], ["O", 0.6927, 0.4561, 0.3473], ["O", 0.9688, 0.9882, 0.8004], ["O", 0.933, 0.956, 0.0858], ["Si", 0.499, 0.2187, 0.0019], ["O", 0.9777, 0.2117, 0.9497], ["Si", 0.275, 0.8914, 0.9761], ["Hf", 0.8511, 0.8096, 0.517], ["Si", 0.2955, 0.6219, 0.9216], ["Hf", 0.6808, 0.6284, 0.2564], ["Si", 0.3231, 0.2353, 0.6189], ["O", 0.559, 0.055, 0.5361], ["O", 0.9835, 0.8293, 0.3848], ["O", 0.1066, 0.3918, 0.9183], ["O", 0.666, 0.9136, 0.3883], ["O", 0.605, 0.2646, 0.925], ["Si", 0.0859, 0.4948, 0.0094], ["Si", 0.2658, 0.8304, 0.6471], ["O", 0.3065, 0.9898, 0.8817], ["O", 0.2998, 0.9507, 0.5848], ["Si", 0.3018, 0.4862, 0.6836], ["O", 0.1156, 0.6273, 0.3872], ["O", 0.1911, 0.584, 0.0053], ["O", 0.0578, 0.247, 0.2715], ["O", 0.3843, 0.2083, 0.9241], ["O", 0.0975, 0.0439, 0.6287], ["Si", 0.0542, 0.9445, 0.3453], ["O", 0.1365, 0.8877, 0.002], ["Si", 0.0491, 0.9341, 0.702], ["Si", 0.6236, 0.9344, 0.519], ["O", 0.0472, 0.5819, 0.5973], ["O", 0.8368, 0.6596, 0.5958], ["O", 0.776, 0.0675, 0.9831], ["O", 0.997, 0.7446, 0.1259], ["Si", 0.3039, 0.1248, 0.8493], ["Si", 0.2028, 0.0403, 0.5382], ["O", 0.8085, 0.7111, 0.3701], ["O", 0.2053, 0.7498, 0.5524], ["O", 0.5861, 0.6435, 0.7021], ["O", 0.0719, 0.4391, 0.1382], ["Si", 0.541, 0.598, 0.0121], ["O", 0.85, 0.6023, 0.1742], ["O", 0.8743, 0.1593, 0.1705], ["O", 0.4457, 0.2532, 0.5559], ["O", 0.8184, 0.7319, 0.9726], ["O", 0.4763, 0.3092, 0.1048], ["Si", 0.6549, 0.2792, 0.7954], ["O", 0.1642, 0.86, 0.7407], ["Si", 0.5658, 0.4869, 0.4076], ["Si", 0.8261, 0.0438, 0.1093], ["O", 0.1615, 0.9864, 0.4185], ["O", 0.3057, 0.7619, 0.9317], ["O", 0.9139, 0.5233, 0.4206], ["Si", 0.4307, 0.0253, 0.152], ["O", 0.7858, 0.2359, 0.786], ["O", 0.5101, 0.9474, 0.233], ["O", 0.2604, 0.5394, 0.5621], ["O", 0.5821, 0.19, 0.7173], ["O", 0.67, 0.2524, 0.5169], ["O", 0.6608, 0.7833, 0.2018], ["O", 0.5506, 0.6175, 0.3695], ["Hf", 0.9601, 0.6565, 0.3141], ["Si", 0.5213, 0.7741, 0.6818], ["Si", 0.9164, 0.5497, 0.5618], ["O", 0.9697, 0.5658, 0.9831], ["O", 0.5814, 0.5574, 0.1362], ["O", 0.4744, 0.3933, 0.3677], ["O", 0.2663, 0.3501, 0.6752], ["O", 0.9758, 0.8549, 0.6173], ["O", 0.862, 0.4302, 0.6048], ["O", 0.6431, 0.4098, 0.7467], ["O", 0.5564, 0.7381, 0.9929], ["O", 0.7297, 0.9944, 0.1922], ["O", 0.3403, 0.9373, 0.0907], ["Si", 0.1075, 0.2554, 0.9495], ["Hf", 0.4017, 0.2925, 0.2524], ["Hf", 0.6738, 0.7205, 0.8775], ["Si", 0.5716, 0.5035, 0.675], ["O", 0.6353, 0.5597, 0.9149], ["O", 0.5936, 0.839, 0.7789], ["O", 0.2449, 0.1719, 0.5215], ["O", 0.3821, 0.7699, 0.6978], ["O", 0.4114, 0.5643, 0.9726], ["O", 0.7436, 0.9201, 0.5869], ["Si", 0.0449, 0.8783, 0.1039], ["Hf", 0.8767, 0.1172, 0.8611], ["O", 0.9622, 0.0487, 0.3422], ["O", 0.1652, 0.2433, 0.0755], ["Si", 0.9006, 0.6611, 0.0558], ["O", 0.3401, 0.1397, 0.7178], ["Si", 0.1348, 0.3225, 0.1867], ["Si", 0.5668, 0.187, 0.5796], ["O", 0.265, 0.5648, 0.795], ["O", 0.1751, 0.1752, 0.8608], ["O", 0.4387, 0.4804, 0.6905], ["O", 0.6072, 0.4807, 0.5422]]}, "structure_after_r2scan": {"lattice_angstrom": [[11.883, 0.035, -0.023], [0.035, 11.335, -0.201], [-0.023, -0.201, 11.858]], "sites_fractional": [["O", 0.8694, 0.2492, 0.3864], ["Hf", 0.7788, 0.363, 0.4681], ["Si", 0.6481, 0.9084, 0.2475], ["O", 0.2502, 0.364, 0.2429], ["Si", 0.152, 0.6157, 0.5211], ["Si", 0.9445, 0.1844, 0.2922], ["O", 0.1128, 0.9051, 0.2231], ["O", 0.5479, 0.8227, 0.5629], ["O", 0.5121, 0.095, 0.0486], ["O", 0.3883, 0.1325, 0.2306], ["O", 0.6919, 0.4507, 0.3468], ["O", 0.968, 0.9888, 0.7964], ["O", 0.9435, 0.9605, 0.0883], ["Si", 0.4935, 0.2258, 0.998], ["O", 0.9757, 0.2102, 0.9465], ["Si", 0.2772, 0.8934, 0.9796], ["Hf", 0.8543, 0.8123, 0.512], ["Si", 0.2949, 0.6203, 0.9234], ["Hf", 0.6841, 0.6234, 0.252], ["Si", 0.328, 0.2299, 0.6262], ["O", 0.5536, 0.051, 0.5291], ["O", 0.9835, 0.8274, 0.3803], ["O", 0.1083, 0.3902, 0.9211], ["O", 0.6564, 0.9048, 0.3838], ["O", 0.5945, 0.2702, 0.9197], ["Si", 0.0849, 0.4999, 0.0082], ["Si", 0.2663, 0.8276, 0.6486], ["O", 0.307, 0.9893, 0.8861], ["O", 0.2979, 0.947, 0.5849], ["Si", 0.3019, 0.4855, 0.6827], ["O", 0.1103, 0.6181, 0.3909], ["O", 0.1871, 0.5915, 0.0011], ["O", 0.0538, 0.2661, 0.2743], ["O", 0.3775, 0.2158, 0.9265], ["O", 0.1003, 0.0474, 0.6308], ["Si", 0.0579, 0.9412, 0.3438], ["O", 0.1421, 0.887, 0.0074], ["Si", 0.0506, 0.936, 0.6991], ["Si", 0.6224, 0.9294, 0.5144], ["O", 0.0428, 0.5803, 0.5967], ["O", 0.8375, 0.6635, 0.5899], ["O", 0.7809, 0.0625, 0.9906], ["O", 0.9944, 0.7429, 0.1213], ["Si", 0.3025, 0.1253, 0.8508], ["Si", 0.2023, 0.0377, 0.5407], ["O", 0.8121, 0.7067, 0.3664], ["O", 0.2073, 0.7414, 0.5556], ["O", 0.5862, 0.6458, 0.709], ["O", 0.0746, 0.4514, 0.1375], ["Si", 0.5338, 0.5959, 0.0154], ["O", 0.8509, 0.5964, 0.1706], ["O", 0.8786, 0.1672, 0.1727], ["O", 0.4474, 0.2537, 0.5661], ["O", 0.8083, 0.727, 0.978], ["O", 0.4742, 0.3198, 0.1024], ["Si", 0.6501, 0.2777, 0.7952], ["O", 0.1637, 0.8609, 0.7383], ["Si", 0.5701, 0.4913, 0.4073], ["Si", 0.8339, 0.0446, 0.1142], ["O", 0.1605, 0.9813, 0.4223], ["O", 0.3102, 0.7625, 0.931], ["O", 0.9119, 0.5169, 0.4211], ["Si", 0.4393, 0.0297, 0.1456], ["O", 0.78, 0.2371, 0.7971], ["O", 0.5244, 0.953, 0.2181], ["O", 0.2488, 0.5248, 0.5639], ["O", 0.5878, 0.1799, 0.7143], ["O", 0.6664, 0.2501, 0.5175], ["O", 0.6705, 0.7796, 0.1954], ["O", 0.5599, 0.6239, 0.3672], ["Hf", 0.9597, 0.6457, 0.3132], ["Si", 0.5214, 0.7786, 0.6878], ["Si", 0.9151, 0.5481, 0.5602], ["O", 0.9669, 0.5637, 0.9795], ["O", 0.5796, 0.555, 0.1351], ["O", 0.4757, 0.398, 0.3695], ["O", 0.2729, 0.346, 0.6878], ["O", 0.9788, 0.8576, 0.6102], ["O", 0.8585, 0.4295, 0.6039], ["O", 0.6335, 0.407, 0.7406], ["O", 0.5476, 0.7404, 0.0007], ["O", 0.7453, 0.993, 0.2013], ["O", 0.3445, 0.9408, 0.0917], ["Si", 0.104, 0.2516, 0.9503], ["Hf", 0.4021, 0.3043, 0.2469], ["Hf", 0.6625, 0.723, 0.8871], ["Si", 0.5682, 0.5049, 0.6705], ["O", 0.6234, 0.5578, 0.9157], ["O", 0.589, 0.8458, 0.7883], ["O", 0.2497, 0.1699, 0.5275], ["O", 0.3841, 0.7725, 0.6979], ["O", 0.4054, 0.5598, 0.979], ["O", 0.744, 0.9256, 0.5763], ["Si", 0.0502, 0.8758, 0.1053], ["Hf", 0.8708, 0.1142, 0.865], ["O", 0.9739, 0.0531, 0.3349], ["O", 0.1537, 0.24, 0.0774], ["Si", 0.8961, 0.659, 0.0554], ["O", 0.3429, 0.1335, 0.7225], ["Si", 0.1323, 0.33, 0.1855], ["Si", 0.5666, 0.1842, 0.5797], ["O", 0.2691, 0.5648, 0.7959], ["O", 0.1738, 0.1709, 0.862], ["O", 0.436, 0.4907, 0.6735], ["O", 0.6104, 0.4865, 0.5402]]}, "run_times": ["r²SCAN and HSE06 on the channel's crystal in our DFT code (8 atoms): 279 s on 16 vCPUs (AMD EPYC).", "melt, quench and vibrations of the glass with PET-MAD, 6 runs (105 atoms): 878 to 936 s each on 4 vCPUs (Intel Xeon).", "r²SCAN relaxation of the glass in our DFT code, 6 runs (105 atoms): 92 to 231 s each on 16 vCPUs (AMD EPYC, Intel Xeon).", "levels of the glass in our DFT code, once with HSE06 and twice with dielectric-dependent PBE0, 6 runs (105 atoms): 227 to 608 s each on 16 vCPUs (AMD EPYC, Intel Xeon).", "melt and quench of the insulator on the channel with PET-MAD, 10 runs (250 atoms): 634 to 1,808 s each on 16 vCPUs (AMD EPYC, Intel Xeon).", "r²SCAN relaxation of the stack in our DFT code, 10 runs (250 atoms): 285 to 564 s each on 16 vCPUs (AMD EPYC, Intel Xeon)."]}